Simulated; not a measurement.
{"material": "amorphous SiO₂/largely crystalline HfO₂ with an oxide layer of 50% Ce and 50% Sc", "family": "dipole layers between amorphous silica and largely crystalline hafnia", "design": {"dopant": "Sc", "codopant": "Ce", "share": 50}, "added_cations_1e14_per_cm2": {"Ce": 3.63, "Sc": 3.63}, "method": "Learned potentials made this structure. NEP89 quenched the two films, and PET-MAD relaxed them, and then, with every mass set to 25 u, melted the middle of the stack at 5000 K, held it at 3200 K for 4.5 ps, cooled it to 1400 K in 9 ps and then to 100 K, and relaxed it. r²SCAN at 500 eV (PAW, Γ point, dipole correction) then relaxed it for up to 12 steps, towards 0.12 eV/Å. Atoms tagged 0 stayed where the potentials put them, and those tagged 2 moved as one body. The undoped stacks' and crystalline oxides' values were calculated beforehand in the DFT code, with the same PAW files. A threshold shift is the vacuum step of a blank, which is the same stack with a layer of HfO₂, less this stack's.", "check_against_measurements": "This method missed its check: for six elements, differences between mean shifts were 0.32 V off, where 0.25 was allowed and predicting no change gives 0.44. That supports a large change's direction, and not its size. The other quantities are unchecked. No measured shift was compared for Ce. Measured with Sc alone, in other stacks: −0.05 V for a whole film of its oxide, with fixed charge taken out (Adachi et al., ECS Transactions 11(4), 157, 2007).", "limits": "There is no silicon channel, gate metal or fixed charge, and the layer was put at the interface by hand. The potentials have no explicit long-range electrostatics. PET-MAD's energies favour large dipoles more than r²SCAN's do, so it probably exaggerates differences between layers. The slab's free faces can set its gap. The melt's height is fixed by an assumed volume for each oxide, which the added thickness mostly repeats.", "note": "This is one small glass. Its step scatters from glass to glass by 0.6 to 1.2 V, depending on the layer, so only the mean of many is a prediction. A state's shares are as the DFT code divides it among the atoms, and another division would give other shares.", "zero_of_the_shifts": "The blank only adds HfO₂ to HfO₂, which should shift nothing, yet its vacuum step lies 0.26 ± 0.05 V from that of the stack with no layer, for an unknown cause. So the zero of these shifts is unsure by about that much, and those from the blank were mostly more negative than the measured ones.", "threshold_shift_of_all_cells_V": {"mean": -0.417, "standard_error": 0.062, "cells": 126, "mean_from_the_stack_with_no_layer": -0.152}, "r2SCAN": {"vacuum_step_hafnia_less_silica_eV": -1.156, "slab_gap_eV": 1.31, "highest_filled_state_shares": {"O": 0.95, "Si": 0.0, "Hf": 0.05, "Ce": 0.0, "Sc": 0.0}, "lowest_empty_state_shares": {"O": 0.04, "Si": 0.0, "Hf": 0.0, "Ce": 0.96, "Sc": 0.0}, "threshold_shift_V": -0.074, "largest_force_left_eV_per_angstrom": 3.196, "dopants": {"Ce": {"effective_coordination_number": 5.22, "oxygen_bond_angstrom": 2.256, "share_of_its_oxygens_on_Si": 0.48, "share_of_its_oxygens_on_Hf": 0.48}, "Sc": {"effective_coordination_number": 4.84, "oxygen_bond_angstrom": 2.073, "share_of_its_oxygens_on_Si": 0.24, "share_of_its_oxygens_on_Hf": 0.71}}, "Si_O_Si_bridges": 42, "oxygens_on_one_Si": 12, "O_O_bonds": 0}, "structure_from_the_learned_potentials": {"cell_angstrom": [10.5, 10.5, 29.0], "elements": "O Si O O Si Si O O O O O Si O Si O Si O O Si O O O O Si Si O Si O Si O Si O O O Si Si O O Si O O O Si O Si O Si Si Si O O O Si Si O O O Si O O O O O O O Si O O O O O O O O O Hf Hf O O O O O O O O Hf O O O O O O O Hf O O O O O O Hf Hf O O O O Hf O Hf Hf O O O Hf Hf O O O O Hf O O O Hf O Hf O O O Hf Hf Hf O Hf O Hf O Hf Hf Hf Hf O O Hf O Ce O O Sc O Sc O Ce O O Ce O O Ce Sc O O O O Sc O", "tags": "1000001100100110001011011011110010101011100100010011000011100010000010102122111222221221122212122111122111111221111212211121222222222211112211111111111111111111111111", "positions_angstrom": [[8.429, 9.371, 9.564], [5.124, 1.172, 6.159], [5.323, 3.706, 8.497], [8.865, 1.651, 5.862], [7.66, 2.62, 6.381], [10.136, 1.412, 6.832], [7.963, 2.541, 18.821], [3.429, 10.474, 10.708], [8.237, 4.099, 6.129], [4.528, 6.225, 8.503], [0.135, 8.515, 12.34], [8.641, 9.618, 7.989], [7.549, 8.554, 5.138], [1.079, 3.28, 15.738], [2.992, 8.362, 14.064], [0.167, 6.698, 8.523], [8.772, 8.165, 7.287], [3.753, 8.69, 8.964], [2.733, 9.917, 9.368], [9.89, 0.076, 7.711], [9.664, 4.116, 10.102], [5.049, 0.692, 12.704], [0.75, 8.021, 7.727], [0.924, 8.25, 10.894], [9.983, 9.506, 13.49], [2.434, 0.303, 8.023], [7.285, 8.666, 10.471], [7.894, 7.707, 11.57], [2.31, 3.568, 10.873], [3.258, 4.367, 9.855], [5.025, 7.752, 8.548], [9.002, 6.321, 5.319], [5.962, 1.803, 10.229], [10.246, 2.674, 7.861], [9.109, 1.597, 11.887], [6.013, 2.256, 8.694], [7.534, 1.529, 12.201], [3.163, 4.462, 7.1], [10.283, 2.712, 9.497], [1.208, 4.627, 11.569], [6.381, 9.846, 11.127], [3.552, 1.296, 5.779], [1.809, 5.321, 6.798], [2.303, 7.636, 11.474], [9.44, 5.14, 6.347], [1.423, 5.681, 8.351], [2.34, 0.419, 6.413], [10.068, 4.375, 11.674], [8.935, 7.883, 5.679], [7.305, 10.165, 7.265], [1.235, 9.478, 9.907], [9.716, 2.988, 12.441], [4.047, 4.688, 8.492], [1.264, 8.144, 6.178], [5.156, 1.198, 7.797], [0.493, 4.634, 6.077], [6.224, 7.822, 9.601], [6.174, 0.92, 11.584], [9.436, 1.544, 10.279], [9.471, 5.82, 7.825], [0.996, 1.225, 6.008], [10.416, 8.448, 5.274], [6.53, 5.308, 17.466], [2.024, 6.709, 5.931], [6.22, 2.295, 5.669], [6.49, 9.203, 6.217], [7.465, 2.416, 7.985], [5.609, 8.139, 7.072], [10.494, 7.168, 10.061], [2.268, 9.375, 5.891], [1.33, 2.59, 9.999], [5.518, 10.246, 5.482], [4.47, 5.182, 23.812], [2.77, 4.155, 19.08], [6.954, 10.43, 22.045], [8.429, 3.431, 23.432], [6.069, 7.171, 18.737], [5.796, 8.713, 20.034], [7.221, 2.586, 16.046], [1.704, 3.427, 22.046], [4.472, 8.679, 23.809], [6.951, 3.432, 22.049], [9.677, 3.439, 21.844], [4.472, 1.68, 23.809], [1.498, 6.863, 18.337], [5.839, 5.182, 22.339], [4.43, 10.433, 21.852], [5.565, 0.393, 17.726], [8.137, 6.608, 15.38], [1.704, 6.927, 22.048], [2.03, 1.675, 23.859], [9.724, 1.683, 23.798], [5.502, 1.674, 20.241], [0.591, 5.178, 22.331], [3.939, 4.888, 15.912], [7.284, 8.682, 23.86], [2.029, 5.175, 23.861], [1.073, 1.673, 20.32], [0.797, 6.973, 15.126], [8.688, 8.817, 14.175], [4.47, 3.371, 19.707], [0.594, 8.677, 22.329], [4.426, 6.933, 21.854], [9.49, 4.921, 18.61], [8.681, 10.482, 16.574], [5.038, 3.081, 17.797], [5.845, 4.024, 15.919], [5.857, 4.799, 20.097], [8.398, 8.334, 16.296], [0.594, 1.677, 22.328], [7.285, 1.68, 23.859], [1.247, 4.289, 17.009], [6.652, 8.221, 17.217], [7.375, 1.297, 17.413], [2.845, 5.608, 17.42], [2.03, 8.679, 23.86], [3.132, 2.933, 12.073], [6.953, 6.93, 22.05], [1.707, 10.428, 22.043], [2.511, 7.265, 19.996], [4.079, 6.519, 18.911], [3.095, 9.144, 19.683], [9.723, 5.183, 23.805], [7.561, 4.486, 18.92], [9.724, 8.679, 23.8], [8.43, 6.929, 23.433], [4.424, 3.436, 21.854], [9.677, 6.932, 21.844], [7.282, 5.18, 23.862], [3.175, 3.426, 23.438], [8.43, 10.429, 23.43], [5.842, 1.68, 22.338], [9.68, 10.431, 21.844], [3.177, 10.427, 23.435], [0.668, 8.536, 20.155], [9.897, 6.845, 19.394], [1.548, 9.887, 17.249], [4.737, 10.424, 19.603], [3.176, 6.927, 23.438], [5.842, 8.681, 22.337], [1.428, 10.462, 19.222], [7.827, 6.558, 19.52], [0.774, 5.486, 20.29], [0.164, 0.692, 16.316], [1.545, 4.007, 14.388], [4.127, 9.21, 12.368], [3.447, 7.312, 16.413], [0.489, 9.822, 14.752], [3.963, 1.643, 16.854], [9.585, 5.599, 12.578], [1.916, 8.431, 15.822], [4.604, 2.52, 15.17], [7.621, 6.69, 13.416], [5.575, 7.836, 13.392], [3.381, 5.635, 13.369], [0.53, 3.41, 19.187], [2.024, 1.924, 16.073], [10.148, 2.536, 15.714], [1.395, 6.358, 13.302], [3.458, 3.646, 13.859], [9.78, 0.39, 12.699], [6.016, 5.229, 14.336], [9.582, 7.926, 17.766], [3.187, 1.082, 18.823], [4.43, 6.708, 14.678], [0.072, 1.221, 18.225]]}, "structure_after_r2SCAN": {"cell_angstrom": [10.5, 10.5, 29.0], "elements": "O Si O O Si Si O O O O O Si O Si O Si O O Si O O O O Si Si O Si O Si O Si O O O Si Si O O Si O O O Si O Si O Si Si Si O O O Si Si O O O Si O O O O O O O Si O O O O O O O O O Hf Hf O O O O O O O O Hf O O O O O O O Hf O O O O O O Hf Hf O O O O Hf O Hf Hf O O O Hf Hf O O O O Hf O O O Hf O Hf O O O Hf Hf Hf O Hf O Hf O Hf Hf Hf Hf O O Hf O Ce O O Sc O Sc O Ce O O Ce O O Ce Sc O O O O Sc O", "tags": "1000001100100110001011011011110010101011100100010011000011100010000010102122111222221221122212122111122111111221111212211121222222222211112211111111111111111111111111", "positions_angstrom": [[8.448, 9.417, 9.559], [5.124, 1.172, 6.159], [5.323, 3.706, 8.497], [8.865, 1.651, 5.862], [7.66, 2.62, 6.381], [10.136, 1.412, 6.832], [8.56, 3.086, 18.797], [3.492, 10.547, 10.648], [8.237, 4.099, 6.129], [4.528, 6.225, 8.503], [0.142, 8.586, 12.334], [8.641, 9.618, 7.989], [7.549, 8.554, 5.138], [1.415, 3.354, 15.539], [3.108, 8.432, 14.008], [0.167, 6.698, 8.523], [8.772, 8.165, 7.287], [3.753, 8.69, 8.964], [2.751, 9.931, 9.36], [9.89, 0.076, 7.711], [9.81, 4.219, 10.104], [5.152, 0.781, 12.677], [0.75, 8.021, 7.727], [0.935, 8.242, 10.907], [10.081, 9.667, 13.43], [2.434, 0.303, 8.023], [7.312, 8.687, 10.441], [8.015, 7.687, 11.44], [2.397, 3.582, 10.882], [3.29, 4.424, 9.866], [5.025, 7.752, 8.548], [9.002, 6.321, 5.319], [6.082, 1.836, 10.24], [10.246, 2.674, 7.861], [9.245, 1.704, 11.908], [6.013, 2.256, 8.694], [7.693, 1.475, 12.235], [3.163, 4.462, 7.1], [10.359, 2.783, 9.492], [1.348, 4.654, 11.616], [6.452, 9.885, 11.123], [3.552, 1.296, 5.779], [1.809, 5.321, 6.798], [2.306, 7.626, 11.505], [9.44, 5.14, 6.347], [1.423, 5.681, 8.351], [2.34, 0.419, 6.413], [10.206, 4.498, 11.678], [8.935, 7.883, 5.679], [7.305, 10.165, 7.265], [1.279, 9.48, 9.945], [9.725, 3.149, 12.445], [4.047, 4.688, 8.492], [1.264, 8.144, 6.178], [5.156, 1.198, 7.797], [0.493, 4.634, 6.077], [6.205, 7.862, 9.617], [6.31, 0.957, 11.589], [9.506, 1.644, 10.296], [9.471, 5.82, 7.825], [0.996, 1.225, 6.008], [10.416, 8.448, 5.274], [6.855, 5.734, 17.287], [2.024, 6.709, 5.931], [6.22, 2.295, 5.669], [6.49, 9.203, 6.217], [7.465, 2.416, 7.985], [5.609, 8.139, 7.072], [10.516, 7.176, 10.06], [2.268, 9.375, 5.891], [1.404, 2.626, 9.998], [5.518, 10.246, 5.482], [4.88, 5.739, 23.575], [2.99, 4.499, 18.806], [7.364, 10.988, 21.807], [8.839, 3.988, 23.194], [6.322, 7.536, 18.592], [6.17, 9.181, 19.813], [7.683, 3.096, 16.125], [2.114, 3.985, 21.808], [4.882, 9.237, 23.572], [7.362, 3.989, 21.812], [10.087, 3.996, 21.607], [4.882, 2.238, 23.572], [1.836, 7.426, 18.043], [6.25, 5.739, 22.102], [4.84, 10.99, 21.615], [6.083, 0.892, 17.634], [8.787, 6.966, 15.269], [2.115, 7.485, 21.811], [2.44, 2.233, 23.622], [10.134, 2.24, 23.56], [5.805, 2.271, 20.009], [1.001, 5.735, 22.094], [4.236, 5.18, 15.758], [7.694, 9.239, 23.623], [2.439, 5.732, 23.624], [1.461, 2.174, 20.061], [1.892, 6.578, 15.581], [8.638, 9.202, 13.987], [4.799, 4.003, 19.481], [1.004, 9.234, 22.091], [4.836, 7.49, 21.616], [9.914, 5.478, 18.351], [8.955, 10.86, 16.4], [5.307, 3.508, 17.619], [6.178, 4.377, 15.851], [6.285, 5.378, 19.866], [8.636, 8.767, 16.143], [1.005, 2.234, 22.09], [7.695, 2.237, 23.622], [1.489, 4.323, 16.839], [6.91, 8.534, 17.032], [7.923, 1.761, 17.427], [2.926, 5.922, 17.078], [2.44, 9.236, 23.622], [3.296, 2.952, 12.028], [7.364, 7.488, 21.812], [2.117, 10.985, 21.805], [2.889, 7.685, 19.754], [4.337, 6.726, 18.753], [3.498, 9.555, 19.541], [10.133, 5.74, 23.568], [8.002, 5.007, 18.696], [10.135, 9.236, 23.563], [8.84, 7.486, 23.195], [4.835, 3.993, 21.617], [10.087, 7.489, 21.606], [7.693, 5.738, 23.625], [3.585, 3.984, 23.201], [8.841, 10.986, 23.192], [6.252, 2.237, 22.1], [10.09, 10.988, 21.606], [3.587, 10.984, 23.198], [1.024, 9.057, 19.929], [10.268, 7.395, 19.162], [1.967, 10.206, 17.119], [5.127, 10.917, 19.438], [3.586, 7.484, 23.201], [6.253, 9.238, 22.1], [1.806, 10.88, 19.053], [8.2, 7.048, 19.277], [1.198, 6.057, 20.046], [0.495, 0.822, 16.166], [1.886, 4.142, 14.227], [4.234, 9.308, 12.299], [4.02, 7.72, 16.395], [0.537, 9.694, 14.778], [4.377, 1.949, 16.699], [9.818, 5.748, 12.599], [2.317, 8.578, 15.972], [5.058, 2.823, 15.028], [7.902, 6.919, 13.4], [5.737, 8.094, 13.301], [3.652, 5.778, 13.209], [0.773, 3.838, 18.988], [2.414, 2.062, 15.839], [10.505, 2.596, 15.397], [1.68, 6.403, 13.387], [3.821, 3.798, 13.713], [10.111, 0.603, 12.712], [6.352, 5.585, 14.266], [9.942, 8.493, 17.549], [3.562, 1.415, 18.57], [4.66, 6.973, 14.592], [0.327, 1.479, 18.038]]}, "run_times": ["melt and quench of 2 cells with the learned potential PET-MAD, 64 runs (166 atoms): 2,159 to 4,455 s each on 4 vCPUs (AMD EPYC, Intel Xeon).", "r²SCAN relaxation, 127 runs (166 atoms): 387 to 5,953 s each on 16 vCPUs (AMD EPYC, Intel Xeon).", "HSE06 single point, 4 runs (166 atoms): 468 to 1,099 s each on 16 vCPUs (AMD EPYC, Intel Xeon)."]}